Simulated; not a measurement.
{"formula": "Sr2IBrF2", "space_group": "P4mm", "property": "relaxed structure and formation energy", "method": {"name": "r²SCAN+rVV10", "program": "dft"}, "notes": ["A learned potential took the relaxation's first steps, and DFT finished it. No distortion of lower symmetry was looked for, except any that an order of spins or orbitals brings, so the crystal may be unstable against one.", "The values with spin–orbit coupling rest on a further run, with no atom moved. All the others leave it out.", "The hull is built from a list of measured and predicted phases of these elements, in the same method. Most of those were relaxed by a learned potential and then loosely by DFT, which in a few left the potential's cell as it was.", "A label such as Sr1 counts that element's sites, in the structure's order.", "Our list of phases has no other structure of this formula, so none was compared.", "The gap of a halide in r²SCAN+rVV10 is typically 25 to 35% too narrow, by our tests.", "With spin–orbit coupling a gap in r²SCAN+rVV10 is usually too narrow, so it needn't be nearer the real one than the gap without."], "structure": {"cell": {"a": 4.22, "c": 8.033}, "sites": [["Sr", "1a", 0, 0, 0], ["Sr", "1b", 0.5, 0.5, 0.3332], ["I", "1a", 0, 0, 0.5372], ["Br", "1b", 0.5, 0.5, 0.8559], ["F", "2c", 0.5, 0, 0.1737]], "relaxed_in": "r²SCAN+rVV10", "before_relaxation": {"source": "a calculated one, made by putting other elements into a structure from the Materials Project or the Crystallography Open Database and relaxing it with the learned potential PET-OMat", "space_group": "P4mm", "cell": {"a": 4.226, "c": 8.707}, "sites": [["Sr", "1a", 0, 0, 0], ["Sr", "1b", 0.5, 0.5, 0.3198], ["I", "1a", 0, 0, 0.5166], ["Br", "1b", 0.5, 0.5, 0.8545], ["F", "2c", 0.5, 0, 0.1645]]}}, "values": {"formation_energy_eV_per_atom": -3.295, "energy_above_hull_meV_per_atom": 7, "cohesive_energy_eV_per_atom": 4.73, "band_gap_eV": 5.15, "gap_is_direct": true, "least_direct_gap_eV": 5.15, "density_g_per_cm3": 4.88, "volume_Å3_per_atom": 23.84, "magnetic_order": "none", "formation_energy_with_spin_orbit_eV_per_atom": -3.289, "band_gap_with_spin_orbit_eV": 4.84, "least_direct_gap_with_spin_orbit_eV": 4.84, "dimensions_of_bonding": 3, "is_polar": true, "nearest_neighbours_Å": {"Sr–F": 2.47, "Sr–Br": 3.2, "Sr–I": 3.4}, "neighbours": {"Sr1": "4 F at 2.53 Å, 4 Br at 3.20 Å and 1 I at 3.72 Å [1 more I at 4.32 Å]", "Sr2": "4 F at 2.47 Å and 4 I at 3.40 Å [SrF₄I₄ square antiprism]", "I": "5 Sr (4 at 3.40 and 1 at 3.72 Å)", "Br": "4 Sr at 3.20 Å", "F": "4 Sr (2 at 2.47 and 2 at 2.53 Å)"}, "lowest_mixture_of_other_formulas": [{"formula": "SrBrF", "space_group": "P4/nmm", "share_of_atoms": 0.5, "formation_energy_eV_per_atom": -3.429, "structure_is_from": "the Materials Project"}, {"formula": "SrIF", "space_group": "P4/nmm", "share_of_atoms": 0.5, "formation_energy_eV_per_atom": -3.175, "structure_is_from": "the Materials Project"}], "energy_above_that_mixture_meV_per_atom": 7}, "notes_on_the_results": {"notes": ["Through its 1 I, 4 Br and 4 F, Sr1 shares faces with 4 Sr, edges with 4 Sr, and corners with 8 Sr. Through its 4 I and 4 F, Sr2 shares faces with 4 Sr, edges with 4 Sr, and corners with 8 Sr.", "The crystal's strongest bonds, judged by their lengths, formed layers before its relaxation, and now form a three-dimensional network. A bond that joins them, Sr–I, has shortened from 4.21 to 3.72 Å.", "The formation energy is relative to fcc Sr (ferromagnetic in r²SCAN+rVV10, unlike the real metal; the moments lower that metal by about 8 meV per Sr atom), solid I₂, solid Br₂ and F₂ molecules.", "No moments survive from a start with parallel spins.", "The band gap is direct, at Γ."], "on_the_method": {"known_error": "On compounds with a large volume per atom in our tests, it missed measured formation enthalpies by 0.06 eV per atom and volumes by 1.7% on average. Its competing phases and elements may have used any of our builds. Put on one zero, their energies agreed within 0.13 meV per atom in nine of ten, but about one magnetic run in fifty ended in another state."}}, "run_times": {"relaxation_and_ground_state": ["r²SCAN+rVV10 single point, 3 runs (6 atoms): from 6 s (75 k-points) to 10 s (64 k-points, spin-polarised) on 4 vCPUs, summing to 25 s.", "r²SCAN+rVV10 relaxation (6 atoms, 64 k-points, 7 steps): 12 s on 4 vCPUs (AMD EPYC).", "r²SCAN+rVV10 single point with band energies, 2 runs (6 atoms, 64 k-points): 6 s (bands at 3 k-points) and 19 s (bands at 63 k-points) on 4 vCPUs (Intel Xeon).", "r²SCAN+rVV10+SOC single point with band energies (6 atoms, 75 k-points, bands at 10 k-points): 20 s on 4 vCPUs (Intel Xeon).", "r²SCAN+rVV10+SOC single point with band energies (6 atoms, 75 k-points, with a search for the band edges over many further k-points): 9 s on 16 vCPUs (AMD EPYC).", "Together these used 7.9 vCPU-minutes."]}}